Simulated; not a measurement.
{"formula": "ZrTe3", "space_group": "P2_1/m", "property": "surface energy and work function", "of": {"face": "(1 0 1)", "termination": "Te, with Te at 0.40 Å and Te at 1.59 Å beneath it as cut"}, "method": {"name": "r²SCAN+rVV10 on a slab", "program": "dft", "known_error": "In our r²SCAN tests, work functions were 0.2 eV too low on average and up to 0.7 (37 faces of 16 crystals), and five elements' mean surface energies within 21% of measurement; compounds' are untested."}, "notes": ["The surface stress is rough: in our test on one face of a metal, it went from 0.8 to 1.9 N/m with the mesh and the thickness.", "Layers, chains or molecules can stay where the learned potential left them, with forces under the limit, so the outer atoms' moves are unsure.", "The cut breaks 4.1 Te–Te (3.08 Å) and 4.1 Zr–Te (3.16 Å) bonds per nm², for the two new faces together.", "The slab is bare and stoichiometric. A learned potential (PET-OMat) chose its cut and starting positions, from which r²SCAN+rVV10 relaxed it. A reconstruction may have been missed, and no other thickness was tried.", "The values leave out spin–orbit coupling."], "structure": {"cell": {"a": 5.902, "b": 3.943, "c": 10.242, "beta": 97.89}, "sites": [["Zr", "2e", 0.2103, 0.25, 0.3332], ["Te", "2e", 0.0707, 0.25, 0.83], ["Te", "2e", 0.5941, 0.25, 0.8365], ["Te", "2e", 0.7364, 0.25, 0.4466]], "relaxed_in": "r²SCAN+rVV10", "starting_structure": "a measured one from the Crystallography Open Database", "slab": {"atoms": 24, "thickness_A": 14.4, "surface_cell": {"a": 3.94, "b": 12.5, "gamma": 90.0}}}, "values": {"surface_energy_J_per_m2": 0.33, "work_function_eV": 4.73, "tensile_surface_stress_averaged_over_directions_N_per_m": 0.0, "outer_atoms_move_out_from_slab_middle_A": {"Te": 0.02}}, "ground_state": {"method": "r²SCAN+rVV10", "program": "dft", "energy_above_hull_meV_per_atom": 0, "magnetic_order": "none"}, "notes_on_the_results": {"notes": ["Another cut of this face gives 0.38 J/m²."]}, "run_times": {"this_property": ["The learned potential PET-OMat, first guess at the structure, which DFT may not use (8 atoms): 9 s on 4 vCPUs (Intel Xeon).", "The learned potential PET-OMat, screening and relaxations of candidate slabs, 3 runs (at most 112 atoms): from 26 s (1 face) to 4.4 min (14 faces) on 16 vCPUs, summing to 5.4 min.", "r²SCAN+rVV10 relaxation in a fixed cell, 4 runs (cell with vacuum): from 49 s (16 atoms, 70 k-points, 4 steps) to 6.1 min (24 atoms, 30 k-points, 5 steps) on 16 vCPUs, summing to 18 min.", "r²SCAN+rVV10 single point, 7 runs: from 28 s (8 atoms, 980 k-points) to 1.8 min (24 atoms, 70 k-points, cell with vacuum) on 16 vCPUs, summing to 6.8 min.", "Together these used 8.1 vCPU-hours.", "These runs were for 4 cuts of its faces together."]}}